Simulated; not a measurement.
{"step": "Ir(MeCp)(chd)* → Ir(MeCp)* + chd*", "covered_by": "NH*, 6 in the cell, or 3.7 a nm²", "abbreviations": {"MeCp": "methylcyclopentadienyl, C6H7", "chd": "1,3-cyclohexadiene, C6H8"}, "face": "Ir(111)", "about": "Part of a network of reactions for the thermal atomic layer deposition of Ir on itself. The slab was cut from the crystal at rev-vdW-DF2's lattice (a = 3.859 Å), and is 11.1 Å thick, with its lowest 67% of atoms held. In rev-vdW-DF2's tests of this slab with Cl, CO and an adatom, a finer k-mesh than the energies' moved an energy of adsorption by up to 0.02 eV (1.0%), a wider cell (where the site was the same) by 0.05 eV (2.3%), and more held layers by 0.06 eV (2.9%), where the percentages are of those energies' mean size.", "method": "Plane-wave PAW DFT in our DFT code. rev-vdW-DF2 made the structures and vibrations, from starts that learned potentials proposed, and r²SCAN+rVV10, optB88-vdW and RPBE are single points on those structures. optB88-vdW is close kin to rev-vdW-DF2, so their agreement shows little. RPBE has no dispersion, so it binds large fragments too weakly, to the slab and to each other. A star marks what is adsorbed. Energies are electronic, with no zero-point energy unless they say so. PET-MAD ran with D3 dispersion. The slab is Ir150, with its lowest 100 atoms held, in a cell of 1.61 nm² by 32.5 Å, with a dipole correction. Its k-mesh is 2×2 shifted for structures and 3×3 shifted for energies, which are extrapolated from a Gaussian smearing of 0.2 eV. Each energy had a search for lower electronic states. rev-vdW-DF2's also tested for a magnet, and the other methods have spin only where it found one. In a bond or a structure the slab's atoms are marked (s) and the layer's (l), and z is from the slab's highest atom under the layer alone. Atoms count as bonded within 1.22 times the sum of their covalent radii plus 0.1 Å, and hollows of different stacking aren't told apart. Wavenumbers are with the slab held still, so by the reduced mass the stretch of a bond to one of its atoms is too low, by up to about half where that atom is much the lighter. The layer is held still too, so the stretch of a heavy atom's bond to one of its light atoms can be several times too low. The layer's copies are spectators, and whatever the equation names is added to them. Every structure has that same count, which stay whole on the slab but are arranged anew, and its energy is taken against the layer alone, as its own search arranged it, which needn't be the lowest way. What is added can squeeze the spectators into the rest of a small cell, which can cost more than on a wide face at this coverage. Only a metal atom that is added, bare or in a complex, may bond to spectators, and not if one of its ligands is their like. Any other bond to one counts as another species, and so as another step. Whether such a layer would form, or last at a process's temperature, isn't tested here. Each reactant and product is at its lowest found, in a cell of its own with the whole layer. But Ir(MeCp)(chd)* was sought by landing the free molecule, so a lower form may lie behind a barrier. A path may pass through such a form, and the values still count from the given one.", "the_layer_alone_in_rev-vdW-DF2": {"copies_by_their_bonds": {"N to 3 Ir": 6}}, "search": "The learned potential PET-MAD began 64 scans, tried tops in 64 further arrangements of the spectators, and refined the lowest. DFT tried 3 of its lowest paths, and a lower one may exist. Moves between sites, of the spectators too, are taken to be faster than the step.", "known_errors": ["Against 15 barriers of small molecules on Ru, Rh, Ir and NiAl, derived from measurements (three are those of functionals that match molecular beams, one of them RPBE), the mean absolute error was 0.41 eV (46% of the mean size) in rev-vdW-DF2, 0.50 (55%) in r²SCAN+rVV10, 0.35 (39%) in optB88-vdW and 0.16 (18%) in RPBE. On average rev-vdW-DF2 put the 7 from the gas 0.56 eV (77%) too low, the 5 splittings on the surface 0.29 eV (31%) too low and the 3 recombinations 0.28 eV (22%) too high. In rev-vdW-DF2, 29 differences between them of over 0.2 eV (0.87 on average) were 58% off, and 86% had the right sign. So rev-vdW-DF2 missed our pass mark (0.2 eV and 25%, with differences under 50% off and 85% right in sign). RPBE met it. Trends between faces are barely tested. No measured case had a halogen, a precursor or a large ligand, or was on Mo or a silicide.", "In all 26 whole reactions that were checked against tabulated enthalpies (of metal halides, carbonyls and RuO₄), all four methods put the way from the gaseous precursor to the film too far uphill, by a mean 1.6 to 1.9 eV a molecule (47% to 57% of the mean size). Their spread doesn't show this error, and how it's shared among the steps is unknown.", "That check is of clean faces. Among spectators only two values were checked, water's binding among O on Ru and CO's barrier to burning among O on Rh (with 0.44 of a layer, against the measured 0.5), and the mean absolute error was 0.18 eV (20% of the mean size) in rev-vdW-DF2, 0.33 (37%) in r²SCAN+rVV10, 0.18 (21%) in optB88-vdW and 0.27 (30%) in RPBE. These are too few for a pass.", "A lower arrangement may exist. A fragment that is no step's reactant has seldom had such a start.", "Of 161 random states and tops on covered faces, a search twice as long from another seed found one lower by over 0.1 eV for 29 (18%), by 1.12 eV at most, and only a higher one for 25. It found one for 1 of the 2 that had none.", "In 14 random cases with no spin in the narrower cells, VASP's r²SCAN+rVV10 gave the saddles' heights over their two ends within 0.008 eV of this program's on average (1.0% of their mean size), and 0.04 eV at worst."], "outcome": "On the lowest proposed path DFT couldn't converge this step's saddle, so the barrier is only an estimate, which may be too high or too low. The top is no stationary point: DFT relaxed it with its reacting coordinates held where PET-MAD's path was highest, and with springs on any other bond within the adsorbate that was about to part. Its distances from the slab were held too, as a first relaxation slid away from that point or was otherwise unsound. ", "in_rev-vdW-DF2": {"apart": {"Ir(MeCp)(chd)*": "no bond to the slab"}, "at_the_top": {"bonds_to_the_slab_Å": "none, and the nearest contact is 2.07 Å", "own_bonds_Å": {"Ir1–C6": 2.29, "C2–C6": 1.49, "Ir1–C7": 2.33, "C6–C7": 1.42, "Ir1–C9": 2.26, "C7–C9": 1.43, "Ir1–C11": 2.23, "C9–C11": 1.44, "Ir1–C13": 2.23, "C6–C13": 1.44, "C11–C13": 1.42, "Ir1–C15": 2.17, "Ir1–C17": 2.09, "C15–C17": 1.43, "Ir1–C19": 2.15, "C17–C19": 1.43, "C19–C21": 1.51, "C21–C24": 1.53, "Ir1–C27": 2.35, "C15–C27": 1.38, "C24–C27": 1.51}, "bader_charge_e": 0.13, "bader_charges_e": {"Ir1": 0.45, "C2": 0.04, "C6": -0.08, "C7": -0.1, "C9": -0.13, "C11": -0.09, "C13": -0.1, "C15": -0.09, "C17": -0.12, "C19": -0.08, "C21": 0.06, "C24": 0.06, "C27": -0.07}, "work_function_eV": {"the_layer_alone": 4.24, "with_it": 3.6}, "wavenumbers_cm-1": "60i 17i 25 30 47 52 69 100 113 137 177 184 195 249 270 307 321 351 404 440 517 543 569 572 616 627 727 777 802 812 823 824 848 859 874 884 888 915 927 963 978 1004 1013 1015 1022 1026 1033 1041 1111 1136 1168 1218 1222 1230 1277 1289 1317 1346 1348 1373 1383 1400 1414 1428 1434 1448 1452 1479 1555 2799 2893 2906 2923 2951 2969 2979 3007 3008 3027 3049 3070 3116 3120 3146", "to_the_nearest_spectators_Å": ["H16–H(l) 2.44", "H10–H(l) 2.49", "Ir1–H(l) 2.85"]}}, "notes": ["Ir(MeCp)(chd)* is bound differently on the clean face (C to 1 Ir), so the two faces' values are of unlike states.", "The clean face's top is no saddle.", "The two faces' tops are bound in unlike ways, so their difference includes a change of path.", "In RPBE the reactant lies above the free molecule at this structure, so barriers and rates from that state mean little there."], "notes_on_the_results": {"doubts": ["Another path has a saddle in rev-vdW-DF2, at +0.64 eV from this top."]}, "run_times": ["a search for a fragment's layers with the learned potential PET-MAD (200 atoms): 5,851 s on 16 vCPUs (AMD EPYC).", "anneals by molecular dynamics, and relaxations with a learned potential, and not DFT (162 atoms): 202 s on one shared H100.", "relaxations with a learned potential, and not DFT (162 atoms): 1 s on one shared H100.", "rev-vdW-DF2 relaxation of a slab in our DFT code, 4 runs (162 atoms): 219 to 295 s each on 16 vCPUs (AMD EPYC).", "a run of our DFT code that needed more memory, 3 runs (162 to 190 atoms): 325 to 969 s each on 16 vCPUs (AMD EPYC, Intel Xeon).", "rev-vdW-DF2 single point on a slab in our DFT code, with a search for lower electronic states, 3 runs (162 to 190 atoms): 862 to 968 s each on 32 vCPUs (AMD EPYC).", "a search for a fragment's poses with the learned potential PET-MAD (178 atoms): 1,003 s on 16 vCPUs (AMD EPYC).", "a search for a step's saddles with the learned potential PET-MAD, 3 runs (178 to 190 atoms): 5,257 to 11,232 s each on 16 vCPUs (AMD EPYC, Intel Xeon).", "a search for a fragment's poses among spectators with the learned potential PET-MAD (190 atoms): 572 s on 16 vCPUs (AMD EPYC).", "rev-vdW-DF2 search for a saddle and its ends in our DFT code, with the learned potential PET-MAD choosing the steps, 3 runs (190 atoms): 2,360 to 38,058 s each on 16 vCPUs (AMD EPYC, Intel Xeon).", "r²SCAN+rVV10 single point on a slab in our DFT code, with a search for lower electronic states, 2 runs (162 to 190 atoms): 1,064 to 1,858 s each on 16 vCPUs (AMD EPYC, Intel Xeon).", "optB88-vdW single point on a slab in our DFT code, with a search for lower electronic states, 2 runs (162 to 190 atoms): 295 to 430 s each on 16 vCPUs (AMD EPYC, Intel Xeon).", "RPBE single point on a slab in our DFT code, with a search for lower electronic states, 2 runs (162 to 190 atoms): 247 to 323 s each on 16 vCPUs (AMD EPYC, Intel Xeon).", "rev-vdW-DF2 single point on a slab in our DFT code, with a search for lower electronic states (162 atoms): 137 s on 16 vCPUs (AMD EPYC).", "rev-vdW-DF2 relaxation of a held top in our DFT code, with the learned potential PET-MAD choosing the steps (190 atoms): 644 s on 16 vCPUs (AMD EPYC).", "rev-vdW-DF2 force constants of an adsorbate by finite differences in our DFT code, 5 runs (190 atoms): 3,330 to 5,976 s each on 16 vCPUs (Intel Xeon)."]}